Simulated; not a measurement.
{"formula": "Mg5NiO6", "space_group": "C2/m", "property": "lattice thermal conductivity", "of": {"temperature_K": 600}, "method": {"name": "the phonons' Boltzmann equation with three-phonon, four-phonon and isotope scattering but none by spins, and wave-like tunnelling between branches, on forces from r²SCAN+U", "program": "The DFT code, phono3py 4.13 and FourPhonon 1.3, with our own scripts for the force constants", "known_error": "In our test of r²SCAN near 300 K on 44 crystals that are bonded in three dimensions, it lay typically 13% above single crystals' measured values and 50% above polycrystals', and one in ten was off by a factor of 2. None of those was a metal or a magnet, or held hydrogen."}, "notes": ["The crystal is taken as perfectly ordered, and any mixing of its elements on one kind of site, as in a solid solution, would usually lower the conductivity, and greatly if their masses differ widely.", "The conductivity is a mean over directions, for the perfect lattice as it is at 0 K, whether or not that survives to this temperature.", "The force constants were fitted to the forces in 58 randomly displaced supercells, with Born charges found by perturbation theory with PBEsol+U, on the crystal as relaxed in that, with a U of 6.2 eV on Ni.", "The forces are those of the antiferromagnetic state that was calculated, at 0 K. Heat that the spins carry is left out, and so is their scattering of phonons. That scattering would lower the lattice's part, above all where the spins are disordered. In our test at 300 K, MnF₂, MnO and MnTe, and NiO and Fe₂O₃ with a U, came out at 0.7 to 1.4 times their measured conductivities, but Cr₂O₃ at 3.4 times.", "The strongest bonds set the cubic forces' share, which says little of a loosely held atom.", "The carriers' medians are weighted by the heat that each mode carries, and that of the free path needn't be the product of the other two. These medians follow whichever modes still carry the heat, so more scattering can raise them.", "Branches are counted from the lowest at each wavevector.", "The phonons' mesh has 810 wavevectors, and a listed mode's share of the heat is that of all its equivalent wavevectors together. The modes nearest Γ also stand for the longer waves that the mesh misses, so their shares, and those of the lowest frequencies, depend on the mesh.", "Tunnelling between branches is in the conductivity, and is left out of the shares of the heat and of the medians.", "The grains' walls are taken to scatter every phonon. The values by axis within one grain have the bulk crystal's tunnelling.", "This cell is nearly made up of copies of a smaller one, whose branches it folds together, so tunnelling's share isn't settled. In our test, on structures that a learned potential relaxed and with its forces, practically pure MgO, Si and AlN in cells of 16 to 64 atoms got 11 to 25% less conductivity than in their own cells, and up to 22% of it counted as tunnelling, against under 1%.", "An element's sites are numbered in the order in which the structure lists them.", "The heat capacity and the diffusivity too are the vibrations' alone.", "Wavevectors q are in the reciprocal axes of the conventional cell.", "The remaining notes are on the crystal's structure and ground state.", "In our tests on oxides of divalent Mn or Ni, the gap in r²SCAN with a U was mostly too narrow, by up to 1.8 eV.", "r²SCAN+U can choose the wrong magnetic order, or give one to a crystal that really has none."], "values": {"conductivity_W_per_m_K": 12, "conductivity_by_axis_W_per_m_K": {"a": 13, "b": 12, "c": 13}, "principal_conductivities_W_per_m_K": [12, 12, 13], "isotopically_pure_conductivity_W_per_m_K": 13, "conductivity_in_100_nm_grains_W_per_m_K": 8.3, "conductivity_by_axis_within_one_100_nm_grain_W_per_m_K": {"a": 8.6, "b": 7.9, "c": 8.4}, "frequency_below_which_heat_is_carried_in_100_nm_grains_cm-1": {"50%": 167, "90%": 430}, "percent_of_heat_by_the_lowest_three_branches_in_100_nm_grains": 58, "lattice_thermal_diffusivity_mm2_per_s": 3.0, "isochoric_heat_capacity_MJ_per_m3_K": 4.14, "heat_carriers": {"median_free_path_nm": 35, "median_speed_km_per_s": 5.4, "median_lifetime_ps": 5.2, "percent_of_heat_capacity_that_carries_half_the_heat": 0.49}, "frequency_below_which_heat_is_carried_cm-1": {"50%": 110, "90%": 376}, "percent_of_heat_by_frequency_cm-1": {"0 to 50": 7, "50 to 100": 39, "100 to 150": 17, "150 to 200": 9, "200 to 250": 2, "250 to 300": 5, "300 to 350": 8, "350 to 400": 4, "400 to 450": 3, "450 to 500": 3, "over 500": 2}, "percent_of_heat_by_branch": {"1": 14, "2": 40, "3": 18, "4": 1, "5": 1, "6": 1, "7 to 36": 24}, "modes_that_carry_the_most_heat": [{"branch": 2, "at": "q = (0, 1/5, 0)", "equivalent_wavevectors": 2, "frequency_cm-1": 44, "speed_km_per_s": 5.8, "lifetime_ps": 110, "percent_of_heat": 5.4}, {"branch": 2, "at": "q = (1/9, 1/5, 0)", "equivalent_wavevectors": 4, "frequency_cm-1": 62, "speed_km_per_s": 5.7, "lifetime_ps": 46, "percent_of_heat": 3.8}, {"branch": 2, "at": "q = (0, 1/5, 1/9)", "equivalent_wavevectors": 4, "frequency_cm-1": 63, "speed_km_per_s": 5.8, "lifetime_ps": 44, "percent_of_heat": 3.7}, {"branch": 1, "at": "q = (1/9, 0, −1/9)", "equivalent_wavevectors": 2, "frequency_cm-1": 51, "speed_km_per_s": 5.7, "lifetime_ps": 73, "percent_of_heat": 3.6}, {"branch": 2, "at": "q = (1/9, 0, −1/9)", "equivalent_wavevectors": 2, "frequency_cm-1": 51, "speed_km_per_s": 5.7, "lifetime_ps": 73, "percent_of_heat": 3.6}, {"branch": 3, "at": "q = (0, 0, 1/9)", "equivalent_wavevectors": 2, "frequency_cm-1": 72, "speed_km_per_s": 9.2, "lifetime_ps": 27, "percent_of_heat": 3.3}, {"branch": 3, "at": "q = (1/9, 0, 0)", "equivalent_wavevectors": 2, "frequency_cm-1": 72, "speed_km_per_s": 9.2, "lifetime_ps": 24, "percent_of_heat": 3.0}, {"branch": 3, "at": "q = (0, 1/5, 0)", "equivalent_wavevectors": 2, "frequency_cm-1": 69, "speed_km_per_s": 9.1, "lifetime_ps": 16, "percent_of_heat": 2.0}], "heat_capacity_weighted_anharmonic_linewidth_percent_of_frequency": 2.2, "cubic_forces_at_classical_thermal_displacements_percent_of_harmonic": 19, "four_phonon_percent_of_heat_carrying_phonons_scattering": 12, "tunnelling_percent_of_conductivity": null}, "structure": {"cell": {"a": 5.143, "b": 8.908, "c": 5.142, "beta": 109.47}, "sites": [["Mg", "2a", 0, 0, 0], ["Mg", "4g", 0, 0.3349, 0], ["Mg", "4h", 0, 0.1669, 0.5], ["Ni", "2d", 0, 0.5, 0.5], ["O", "4i", 0.2484, 0, 0.7515], ["O", "8j", 0.2485, 0.1676, 0.2486]], "relaxed_in": "r²SCAN+U (U = 2.4 eV on Ni)", "starting_structure": "a calculated one from the Alexandria database"}, "ground_state": {"method": "r²SCAN+U", "program": "dft", "energy_above_hull_meV_per_atom": 4, "magnetic_order": "antiferromagnetic"}, "notes_on_the_results": {"notes": ["The direction of the lowest principal value lies 34° from the normal to a and b.", "The conductivity would be 16% higher without four-phonon scattering, and unchanged in the relaxation-time approximation.", "Our own correction for the longest sound waves, which phono3py's mesh samples poorly, gives 14% of the conductivity.", "Tunnelling isn't calculated again for the mean values without four-phonon scattering, with one isotope of each element and in grains, but is held at 1.2 W/(m K).", "By the fitted force constants, the lowest optical mode at Γ is 237 cm⁻¹, with 67% of its kinetic energy on Ni and 29% on Mg (16% on Mg2 and 13% on Mg3); and the lowest mode of the waves that double the cell, at q = (0, 0, 1/2), is 161 cm⁻¹, moving the atoms mostly along b, with 55% of its kinetic energy on Ni, 26% on Mg (26% on Mg3) and 19% on O (13% on O2).", "A separate calculation of its harmonic spectrum, by frozen waves, found no imaginary mode at its own wavevectors."]}, "run_times": {"this_property": ["Drawing of randomly displaced supercells: 4 s on 4 vCPUs (AMD EPYC).", "r²SCAN+U single point, 62 runs (spin-polarised): from 14 s (72 atoms, 6 k-points) to 62 s (120 atoms, 2×2×2 k-mesh) on 16 vCPUs (AMD EPYC), summing to 35 min.", "PBEsol+U single point (24 atoms, 45 k-points, spin-polarised): 13 s on 4 vCPUs (AMD EPYC).", "PBEsol+U single point (24 atoms, 196 k-points, spin-polarised): 15 s on 16 vCPUs (AMD EPYC).", "PBEsol+U relaxation (24 atoms, 45 k-points, spin-polarised, 5 steps): 9 s on 16 vCPUs (AMD EPYC).", "PBEsol+U single point with band energies, 3 runs (24 atoms, 196 k-points, spin-polarised): from 16 s (bands at 44 k-points) to 26 s (bands at 74 k-points) on 16 vCPUs (AMD EPYC), summing to 62 s.", "PBEsol+U DFPT permittivity and Born charges with their ground state (24 atoms, 45 k-points, 96-point k-mesh for the field's response in a reduced basis, spin-polarised): 3.3 min on 16 vCPUs (AMD EPYC).", "phono3py and FourPhonon, phonon Boltzmann transport with three-phonon scattering and randomly sampled four-phonon processes, after a fit of force constants to given forces (12 atoms, 810 three-phonon q-points): 4.9 min on 16 vCPUs (AMD EPYC).", "Together these used 12 vCPU-hours."]}}